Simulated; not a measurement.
{"formula": "Na4LiCe3O8", "space_group": "R-3m", "property": "Bader charges", "method": {"name": "r²SCAN+U (U = 1 eV on Ce), with Bader's analysis of the density", "program": "our DFT code", "known_error": "In our tests on over 100 crystals, our DFT code's and VASP's mean charges of an element differed by 0.01 e in the median, and by about 0.3 e at most, in perchlorates, where our DFT code's match a calculation with all the electrons."}, "notes": ["A Bader charge is not an oxidation state: in a salt it's usually smaller, and in an alloy it also counts how the atoms share the space.", "Our own script averages the atoms' charges, and gives any maximum of the density on a bond between two like atoms of a non-metal or metalloid to those atoms.", "Electrons between the atoms, as in an electride, count as an atom's unless the density has a maximum there.", "The remaining notes are on the crystal's structure and ground state.", "r²SCAN+U can choose the wrong magnetic order, or give one to a crystal that really has none."], "caution": "The crystal's structure or ground state is in some doubt; see the notes after the results.", "structure": {"cell": {"a": 6.933, "c": 16.442}, "sites": [["Na", "3a", 0, 0, 0], ["Na", "9e", 0.5, 0, 0], ["Li", "3b", 0, 0, 0.5], ["Ce", "9d", 0.5, 0, 0.5], ["O", "6c", 0, 0, 0.2417], ["O", "18h", 0.1578, 0.8422, 0.0951]], "relaxed_in": "r²SCAN+U (U = 1 eV on Ce)", "starting_structure": "a calculated one from the Alexandria database"}, "values": {"mean_charges_e": {"Na": 0.87, "Li": 0.92, "Ce": 2.21, "O": -1.38}, "mean_basin_volumes_Å3": {"Na": 8.7, "Li": 3.9, "Ce": 16.4, "O": 17.6}}, "ground_state": {"method": "r²SCAN+U", "program": "our DFT code", "energy_above_hull_meV_per_atom": 67, "magnetic_order": "ferromagnetic", "kind_of_order_is_decided_in_this_method": false}, "notes_on_the_results": {"notes": ["The remaining notes are on the crystal's structure and ground state.", "One compound that might be among its lowest competing phases, Ce₁₆O₂₇ (from the Materials Project, space group P1, with 86 atoms in its primitive cell), went uncalculated, so the energy above the hull may be too low.", "The magnetic order is undecided, since the lowest states are too close to rank with confidence.", "The ground state's Fermi level lies about 0.1 eV above a gap of about 2.3 eV, with 1 electron between them for every 16 atoms, and about 0.1 eV below a gap of about 0.7 eV, with 2 holes between them for every 16 atoms.", "The crystal comes out as a metal with its U, which suits insulators: a U favours moments, and an order of charges or orbitals that would open a gap can be missed."]}, "run_times": {"this_property": ["Our DFT code, r²SCAN+U single point with Bader charges (16 atoms, 1,024 k-points, spin-polarised): 2.5 min on 16 vCPUs (Intel Xeon)."]}}